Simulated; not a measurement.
{"formula": "Ca2Fe2O5", "space_group": "Pnma", "property": "orbital make-up of the electronic states", "method": {"name": "r²SCAN+U (U = 2.5 eV on Fe), with Löwdin's projections of the states", "program": "our DFT code", "known_error": "In our tests on eleven compounds of Cr to Ni, VASP's U, which acts on other orbitals than our DFT code's, gave the d states 1 to 9 points more of the valence edge, in one made the lowest empty state another band's, and moved the d states' centre up by up to 0.4 eV and the anion's p down by up to 0.6 in the five where those were compared, while another choice of orbitals often changes a share by 10 to 60% of itself."}, "notes": ["Our DFT code projects the states on free atoms' orbitals, made orthogonal by Löwdin's method, and our own script averages over energy, so counts and shares are approximate.", "A shell's centre is the mean energy of the middle 80% of its filled states, over all its element's atoms, and its marks are the means around their 10% and 90% points. Its count includes its share of the bonds, so a formally empty shell has one too.", "What a shell has below the lowest energy that is counted, as in the 2s bands of N, O and F, is left out, so its count can be short.", "Energies are from the valence-band top, and states are counted down to −12 eV. A shell may have gaps between its marks, so its centre is a mean and needn't be a level. Weight in a distant band can pull a mark far out, and the centre too.", "The U lowers the filled states of the shell that it acts on and raises the empty ones, so these figures depend on its size.", "The shares of the highest filled and the lowest empty state are means over any states that are degenerate with them. Those within 0.3 eV can differ, since a flatter band nearby can outweigh that state.", "The rest of the states lies in shells that aren't named, such as most elements' outer s, or in no orbital, as between the atoms. Most metals' empty p shells aren't projected on, so their neighbours' counts and shares take in part of that weight.", "The empty d shell of Ca is projected on for the shares, and not for the counts.", "The d shell of Ca is wide enough to take in part of the neighbours' states, so its weight in the filled states can be too high.", "The remaining notes are on the crystal's structure and ground state.", "In our tests on oxides, the gap in r²SCAN with a U missed measured ones by 0.5 eV on average, and was about as often too wide as too narrow.", "r²SCAN+U can choose the wrong magnetic order, or give one to a crystal that really has none."], "structure": {"cell": {"a": 5.449, "b": 14.69, "c": 5.594}, "sites": [["Ca", "8d", 0.0282, 0.1083, 0.4785], ["Fe", "4a", 0, 0, 0], ["Fe", "4c", 0.054, 0.25, 0.9361], ["O", "4c", 0.4002, 0.25, 0.8723], ["O", "8d", 0.0299, 0.6406, 0.9229], ["O", "8d", 0.2285, 0.5179, 0.2714]], "relaxed_in": "r²SCAN+U (U = 2.5 eV on Fe)", "starting_structure": "a measured one from the Crystallography Open Database"}, "values": {"filled_shells": {"Fe 3d": {"electrons_per_atom": 5.7, "centre_eV": -5.83, "lower_mark_eV": -7.0, "upper_mark_eV": -2.0}, "O 2p": {"electrons_per_atom": 5.3, "centre_eV": -2.98, "lower_mark_eV": -5.6, "upper_mark_eV": -1.3}}, "shares_within_0.3_eV_of_the_valence_band_top_percent": {"O 2p": 76, "Fe 3d": 20, "Ca 3d": 1, "the rest": 3}, "shares_within_0.3_eV_of_the_conduction_band_bottom_percent": {"Fe 3d": 86, "O 2p": 10, "Ca 3d": 2, "the rest": 2}, "shares_of_the_highest_filled_state_percent": {"O 2p": 79, "Fe 3d": 18, "the rest": 3}, "shares_of_the_lowest_empty_state_percent": {"Fe 3d": 88, "O 2p": 7, "Ca 3d": 2, "the rest": 2}}, "ground_state": {"method": "r²SCAN+U", "program": "our DFT code", "energy_above_hull_meV_per_atom": 0, "magnetic_order": "antiferromagnetic"}, "run_times": {"this_property": ["Our DFT code, r²SCAN+U single point with density of states, 2 runs (36 atoms, 75 k-points, 400-point k-mesh for the density of states, spin-polarised): 2.4 to 2.6 min each on 16 vCPUs (AMD EPYC).", "Of these, the runs added for the analysis of the shells (methods run: r²SCAN+U) used 38 vCPU-minutes.", "Of these, the runs added for the analysis of the band edges (methods run: r²SCAN+U) used 42 vCPU-minutes.", "A calculation may also rest on runs that weren't added for it."]}}